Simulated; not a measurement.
{"material": "amorphous Zr₅₉Ta₄₁ oxide", "family": "amorphous high-κ oxides", "design": {"base": "Ta", "second": "Zr", "second_percent": 59, "third": null, "third_percent": 0, "fourth": null, "fourth_percent": 0, "nitrogen": 0}, "nominal_atomic_percent": {"O": 68.8, "Ta": 12.79, "Zr": 18.41}, "method": "The learned potential PET-MAD-S 1.6 cooled 6 melts of about 97 atoms (starting temperature 3700 to 4500 K) at 81 to 99 K/ps, with its pressure corrected to DFT's, to 45% of their starting temperature, and then to 300 K in a few ps. r²SCAN+rVV10 then relaxed each glass's atoms and volume at 0 K. Springs kept the hot anions from pairing. So fast a quench leaves more disorder than a real glass has, and the composition may really crystallise or unmix. VASP then calculated the cells in r²SCAN+rVV10 at one k-point, without spin. A cell counts as relaxed if no force is over 0.15 eV/Å. A learned potential proposes how the ions follow a strain or a field, and directions in which it slides are pinned. That can leave one cell's modulus a fifth too high. The moduli are Voigt's averages, an upper bound. Neighbours are counted within 1.32 times the cation's usual distance to its three nearest anions, and their means are over the cations. The mean bond length averages each kind of bond's median. The formation energy is from the elements' crystals and molecules, whose runs had their own cutoff and k-meshes, with no correction. The electrons' responses are plain r²SCAN's. The spectrum is of independent electrons on a finer mesh, with the empty bands raised by HSE06's shift. Tauc's line is fitted where α is 30,000 to 200,000 per cm, and no gap is given where it ends well below the cells' lowest transitions. The index is at 633 nm, from ε∞ in a finite field, with that spectrum's dispersion.", "check_against_measurements": {"summary": "Against measurements on dense films and bulk glasses of oxides and oxynitrides, this method's mean error, and its root-mean-square error in a change, were: density 1% low and 5% (45 cases); Young's modulus 18% low and 21% (29 cases); index 1% high and 3% (34 cases); dielectric constant κ 3% low and 37% (76 cases); Tauc gap 13% low and 23% (31 cases, and 1 with no value). Over amorphous materials of all sorts, they were 1% high and 2% for 50 bond lengths, and 1% high and 13% for 53 coordination numbers. No formation energy or thermal conductivity was compared.", "properties": {"density": {"bar": "met", "least_change_taken_as_resolved": "12%"}, "Young's modulus": {"bar": "missed, with an error in a change of 21% (23% among films), against a bar of 11% and 64% for predicting no change", "least_change_taken_as_resolved": "26%"}, "refractive index": {"bar": "missed, with an error in a change of 4.1% among films, against a bar of 3.5% and 19% for predicting no change", "least_change_taken_as_resolved": "7%"}, "dielectric constant κ": {"bar": "missed, with an error in a change of 37% (45% among films), against a bar of 15% and 90% for predicting no change", "least_change_taken_as_resolved": "57%"}, "Tauc gap": {"bar": "missed, with an error in a change of 23%, against a bar of 9% and 39% for predicting no change", "least_change_taken_as_resolved": "26%"}, "mean bond length": {"bar": "missed, with an error in a change of 2.7% among films, against a bar of 2% and 22% for predicting no change", "least_change_taken_as_resolved": "4%"}, "mean coordination number": {"bar": "missed, with an error in a change of 13% (15% among films), against a bar of 10% and 69% for predicting no change", "least_change_taken_as_resolved": "17%"}}}, "known_limit": "In the comparison with measurements, five of nine films with much La or Zr had a calculated κ of 1.6 to 1.8 times the measured one, though two of LaLuO₃ had a third too little. So a rise in κ that comes from adding either may not be real.", "density_g_per_cm3": {"mean": 6.64, "standard_error": 0.088, "cells": 6}, "youngs_modulus_gpa": {"mean": 124.235, "standard_error": 5.744, "cells": 6}, "refractive_index": {"mean": 2.17, "standard_error": 0.01, "cells": 4}, "static_dielectric_constant": {"mean": 20.847, "standard_error": 0.605, "cells": 4}, "tauc_gap_ev": {"mean": 4.837, "standard_error": 0.091, "cells": 4}, "mean_coordination": {"mean": 6.313, "standard_error": 0.055, "cells": 6}, "mean_bond_length_angstrom": {"mean": 2.08, "standard_error": 0.003, "cells": 6}, "formation_energy_ev_per_atom": {"mean": -3.386, "standard_error": 0.007, "cells": 6}, "reuss_lower_bound_on_youngs_modulus_gpa": 108.681, "neighbours": {"O": {"Ta": {"number": 1.082, "median_distance_angstrom": 1.975}, "Zr": {"number": 1.783, "median_distance_angstrom": 2.144}}, "Ta": {"O": {"number": 5.865, "median_distance_angstrom": 1.975}}, "Zr": {"O": {"number": 6.62, "median_distance_angstrom": 2.144}}}, "spectrum": {"note": "Near and below the gap it includes the defect states that so fast a quench leaves.", "photon_energy_ev": [3.8, 4.3, 4.8, 5.3, 5.8, 6.3, 6.8, 7.3, 7.8], "epsilon_2": [0.0, 0.0, 0.038, 0.496, 2.042, 3.956, 5.363, 5.928, 5.786]}, "notes_on_the_results": {"remarks": ["HSE06's highest filled and lowest empty levels at Γ, which may be a defect's, lie 4.61, 4.63, 4.57, 4.79 eV apart in the cells. It puts the six levels on each side of the gap 1.08 eV further apart, on average, than r²SCAN does.", "Tauc's line is fitted to the cells' mean r²SCAN spectrum of independent electrons, raised by that much, where α is 30,000 to 200,000 cm⁻¹. α first reaches 10,000 cm⁻¹ at 4.95 eV and 100,000 cm⁻¹ at 5.55 eV.", "The cells' own indices are 2.152, 2.174, 2.197, 2.158, and those cells' mean density is 6.639 g/cm³."]}, "run_times": ["melt and quench on the learned potential PET-MAD-S 1.6 (with VASP's single points, to correct its pressure), 6 runs (96 to 103 atoms): 2,937 to 6,650 s each on 4 vCPUs (AMD EPYC, Intel Xeon).", "r²SCAN+rVV10 relaxation in VASP, 6 runs (96 to 103 atoms): 240 to 2,525 s each on 16 vCPUs (AMD EPYC, Intel Xeon).", "r²SCAN response to a field in VASP, 4 runs (96 to 103 atoms): 1,001 to 2,463 s each on 16 vCPUs (AMD EPYC, Intel Xeon).", "r²SCAN+rVV10 force constants in VASP, 4 runs (96 to 103 atoms): 382 to 660 s each on 16 vCPUs (AMD EPYC, Intel Xeon).", "r²SCAN+rVV10 elastic constants in VASP, 6 runs (96 to 103 atoms): 502 to 1,195 s each on 16 vCPUs (AMD EPYC, Intel Xeon).", "HSE06 levels in VASP, 4 runs (96 to 103 atoms): 176 to 323 s each on 16 vCPUs (AMD EPYC, Intel Xeon).", "r²SCAN optical spectrum in VASP, 4 runs (96 to 103 atoms): 475 to 921 s each on 16 vCPUs (AMD EPYC, Intel Xeon)."]}